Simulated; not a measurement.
{"formula": "La2PtAu3Ge4", "space_group": "P-4m2", "property": "Mössbauer parameters", "of": {"nucleus": "197Au"}, "method": {"name": "r²SCAN", "program": "dft", "known_error": "Those of linear gold(I) were 11 to 38% too small, and those of square-planar gold(III) up to 1.9 mm/s off, most of all where the measured one is near zero."}, "notes": ["Spin–orbit coupling is left out, which can move the gradients at and beside Pt and Au. In our tests it moved some heavy elements' by next to nothing, and Bi's in Bi₂Se₃ by over half.", "The line was fitted to shifts from −1.47 to +2.45 mm/s, so one outside that range may be further off."], "caution": "Some of these results are doubtful; see the notes after them.", "structure": {"cell": {"a": 4.465, "c": 10.381}, "sites": [["La", "2g", 0, 0.5, 0.2431], ["Pt", "1a", 0, 0, 0], ["Au", "1b", 0.5, 0.5, 0], ["Au", "2g", 0, 0.5, 0.6305], ["Ge", "1c", 0.5, 0.5, 0.5], ["Ge", "1d", 0, 0, 0.5], ["Ge", "2g", 0, 0.5, 0.8739]], "relaxed_in": "r²SCAN", "starting_structure": "a calculated one from the Alexandria database"}, "values": {"sites": {"Au1": {"isomer_shift_mm_per_s": null, "quadrupole_splitting_mm_per_s": -1.02, "Vzz_1e21_V_per_m2": -9.63, "asymmetry": 0, "Vzz_axis": "along c"}, "Au2": {"isomer_shift_mm_per_s": null, "quadrupole_splitting_mm_per_s": -0.35, "Vzz_1e21_V_per_m2": -3.32, "asymmetry": 0.07, "Vzz_axis": "along c (towards a neighbouring Ge)"}}}, "ground_state": {"method": "r²SCAN", "program": "dft", "energy_above_hull_meV_per_atom": 59, "magnetic_order": "none"}, "notes_on_the_results": {"notes": ["The parameters are for atoms at rest. Velocities are for the γ ray of 77.3 keV. The splitting has the sign of eQVzz, for the ground level's tabulated quadrupole moment Q of +547 mb (Stone, IAEA, INDC(NDS)-0833, 2021). A site's number counts its element's sites in the structure's order.", "At Au1 the isomer shift comes out as +2.36 mm/s.", "At Au2 the isomer shift comes out as +3.60 mm/s.", "At Au2, a coarser mesh of k-points changes the quadrupole splitting by 0.03 mm/s.", "By Löwdin's projections in the DFT code, Au1's d orbitals hold 9.56 electrons, and dxy + dx²−y² − (dxz + dyz)/2 − dz² is +0.02, with z along the axis of Vzz; Au2's d orbitals hold 9.51 electrons, and dxy + dx²−y² − (dxz + dyz)/2 − dz² is 0.00, with z along the axis of Vzz. These counts move charge from anions to cations, so they compare only between sites with like neighbours, and to about 0.03 electron. A positive imbalance makes Vzz more positive, but uneven p orbitals, which aren't counted, often outweigh it.", "The isomer shift is against a source in Pt, from the density at the nucleus by a straight line that is fitted to the measured shifts of 12 sites. It misses those by nearly a fifth of their range, so the shift isn't given as a value."]}, "run_times": {"this_property": ["r²SCAN single point with electric field gradients (10 atoms, 1,960 k-points): 7.2 min on 4 vCPUs (Intel Xeon).", "r²SCAN single point with electric field gradients on a coarser k-mesh as a check (10 atoms, 968 k-points): 2.5 min on 4 vCPUs (Intel Xeon).", "r²SCAN single point (10 atoms, 432 k-points): 47 s on 4 vCPUs (AMD EPYC).", "Together these used 42 vCPU-minutes."]}}